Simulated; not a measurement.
{"formula": "W2Rh3Ir3", "space_group": "Pm", "property": "Mössbauer parameters", "of": {"nucleus": "193Ir"}, "method": {"name": "r²SCAN", "program": "dft", "known_error": "These runs use's own PAW data, which differ from the ground state's."}, "notes": ["Spin–orbit coupling is left out, which can move the gradients at and beside W and Ir. In our tests it moved some heavy elements' by next to nothing, and Bi's in Bi₂Se₃ by over half.", "Where the asymmetry is near 1, the signs and Vzz's axis say little."], "structure": {"cell": {"a": 5.478, "b": 4.371, "c": 5.486, "beta": 119.84}, "sites": [["W", "1a", 0, 0, 0], ["W", "1b", 0.3345, 0.5, 0.6716], ["Rh", "1a", 0.0027, 0, 0.5008], ["Rh", "1a", 0.5006, 0, 0.5011], ["Rh", "1b", 0.8361, 0.5, 0.1717], ["Ir", "1a", 0.5032, 0, 0.0035], ["Ir", "1b", 0.3371, 0.5, 0.1731], ["Ir", "1b", 0.8341, 0.5, 0.6699]], "relaxed_in": "r²SCAN", "starting_structure": "a calculated one from the Open Quantum Materials Database"}, "values": {"sites": {"Ir1": {"isomer_shift_mm_per_s": 0.74, "quadrupole_splitting_mm_per_s": -1.01, "Vzz_1e21_V_per_m2": -6.51, "asymmetry": 0.13, "Vzz_axis": "along b"}, "Ir2": {"isomer_shift_mm_per_s": 0.68, "quadrupole_splitting_mm_per_s": -0.93, "Vzz_1e21_V_per_m2": -5.76, "asymmetry": 0.54, "Vzz_axis": "along b"}, "Ir3": {"isomer_shift_mm_per_s": 0.72, "quadrupole_splitting_mm_per_s": 0.8, "Vzz_1e21_V_per_m2": 4.51, "asymmetry": 0.97}}, "mean_isomer_shift_mm_per_s": 0.71}, "ground_state": {"method": "r²SCAN", "program": "dft", "energy_above_hull_meV_per_atom": 1, "magnetic_order": "none"}, "notes_on_the_results": {"notes": ["The parameters are for atoms at rest. Velocities are for the γ ray of 73 keV. The splitting has the sign of eQVzz, for the ground level's tabulated quadrupole moment Q of +751 mb (Stone, IAEA, INDC(NDS)-0833, 2021). A site's number counts its element's sites in the structure's order.", "At Ir3 the asymmetry is so near 1 that the quadrupole splitting and Vzz have no sign.", "By Löwdin's projections in the DFT code, Ir1's d orbitals hold 7.87 electrons, and dxy + dx²−y² − (dxz + dyz)/2 − dz² is +0.05, with z along the axis of Vzz; Ir2's d orbitals hold 7.86 electrons, and dxy + dx²−y² − (dxz + dyz)/2 − dz² is +0.03, with z along the axis of Vzz; Ir3's d orbitals hold 7.87 electrons, and dxy + dx²−y² − (dxz + dyz)/2 − dz² is −0.02, with z along the axis of Vzz. These counts move charge from anions to cations, so they compare only between sites with like neighbours, and to about 0.03 electron. A positive imbalance makes Vzz more positive, but uneven p orbitals, which aren't counted, often outweigh it.", "The isomer shift is against Ir metal, from the density at the nucleus by a straight line that is fitted to the measured shifts of 7 sites. So few sites make the known error itself unsure, and five of them are complex ions, which we calculated in salts of our own choice."]}, "run_times": {"this_property": ["r²SCAN single point with electric field gradients (8 atoms, 3,510 k-points): 1.9 min on 16 vCPUs (Intel Xeon).", "r²SCAN single point with electric field gradients on a coarser k-mesh as a check (8 atoms, 1,728 k-points): 2.9 min on 4 vCPUs (Intel Xeon).", "r²SCAN single point (8 atoms, 768 k-points): 17 s on 16 vCPUs (AMD EPYC).", "Together these used 46 vCPU-minutes."]}}